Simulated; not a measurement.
{"formula": "MnPtCuGa", "space_group": "F-43m", "property": "Bader charges", "method": {"name": "r²SCAN, with Bader's analysis of the density", "program": "our DFT code", "known_error": "In our tests on over 100 crystals, our DFT code's and VASP's mean charges of an element differed by 0.01 e in the median, and by about 0.3 e at most, in perchlorates, where our DFT code's match a calculation with all the electrons."}, "notes": ["A Bader charge is not an oxidation state: in a salt it's usually smaller, and in an alloy it also counts how the atoms share the space.", "Our own script averages the atoms' charges, and gives any maximum of the density on a bond between two like atoms of a non-metal or metalloid to those atoms.", "Electrons between the atoms, as in an electride, count as an atom's unless the density has a maximum there.", "The values leave out spin–orbit coupling.", "The remaining notes are on the crystal's structure and ground state.", "r²SCAN can give a metal moments that are too large, or that the real one lacks, and can choose the wrong order."], "values": {"mean_charges_e": {"Mn": 0.77, "Pt": -1.19, "Cu": 0.04, "Ga": 0.37}, "mean_basin_volumes_Å3": {"Mn": 11.1, "Pt": 20.0, "Cu": 11.6, "Ga": 12.4}}, "structure": {"cell": {"a": 6.042}, "sites": [["Mn", "4a", 0, 0, 0], ["Pt", "4b", 0.5, 0.5, 0.5], ["Cu", "4c", 0.25, 0.25, 0.25], ["Ga", "4d", 0.75, 0.75, 0.75]], "relaxed_in": "r²SCAN", "starting_structure": "a calculated one from the Open Quantum Materials Database"}, "ground_state": {"method": "r²SCAN", "program": "our DFT code", "energy_above_hull_meV_per_atom": 86, "magnetic_order": "ferromagnetic"}, "run_times": {"this_property": ["Our DFT code, r²SCAN single point with Bader charges (4 atoms, 16×16×16 k-mesh, spin-polarised): 75 s on 4 vCPUs (Intel Xeon)."]}}